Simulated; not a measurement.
{"title": "Selective deposition: binding and first reactions of H₂ [hydrogen] on amorphous MoO₃ with 4.1 OH per nm² (a model of molybdenum's native oxide)", "notation": "A star marks what is bound to the surface.", "series": [{"series": "Selective deposition: H₂ [hydrogen] on each surface", "what_changes": "the surface"}, {"series": "Selective deposition: each co-reactant on amorphous MoO₃ with 4.1 OH per nm² (a model of molybdenum's native oxide)", "what_changes": "the co-reactant"}], "method": {"slab": "The slab is a free film of fixed area, which a learned potential quenched from the melt, gave three split water molecules on top, and annealed. r²SCAN+rVV10 then relaxed it, and found no lower form in three anneals of 2 ps from 600 K. Its lower part is held, and its back is bare. For this record DFT relaxed all but the 43 held atoms of the slab's 105 (Mo₂₄H₆O₇₅), in a periodic cell of 13.00 by 13.00 Å at 120° (1.46 nm²) that is 27.5 Å high.", "dft": "Plane-wave PAW DFT, with a cutoff of 540 eV (around which the plane waves fade out), the Γ point alone, Gaussian smearing of 0.01 eV and a dipole correction. Each gas is one molecule in a box, at the same cutoff. Structures were converged on r²SCAN+rVV10's own forces, to 0.03 eV/Å unless a doubt says otherwise, by our optimiser, in which a learned potential only chooses the next point. Each energy is then a single point with a search for lower electronic states, magnetic ones included. The values in HSE06-D3(BJ), optB88-vdW, rev-vdW-DF2 and ωB97M-V are such single points on r²SCAN+rVV10's structures, and not those methods' own minima or saddles.", "search_for_poses": "Poses of the whole molecule were proposed by the learned potential PET-MAD-S 1.6.0 and another learned potential, from 208 starts and by brief heating. DFT relaxed 7 of the lowest. The bound state is the lowest that stayed whole, of those and of the reactions' own starts, and a lower one may exist.", "search_for_reactions": "The sorts of reaction were chosen by rule, from the molecule's groups and the face's sites. Each was searched with the potential PET-MAD (PET-MAD-S 1.6, learned from r²SCAN without spin), with D3(BJ) added, from many docked starts at a few sites of each kind and from the lowest poses, by climbing from half-made bonds and by driving them. A second search with a learned potential proposed further paths. DFT followed the likeliest paths of the likeliest sorts, going by their tops and by how firmly their products are held. A product is its own path's, and a lower one may lie at another site. A saddle has a negative curvature in DFT, and was followed down on both sides. No barrier was searched for between the gas, the bound state and a path's own start. A lower path, or another reaction altogether, may exist.", "warnings": "The optimiser's points go through the program's interface for dynamics, which can warn of a trajectory's energy whenever the search jumps to an unrelated structure. A real change of electronic state at a given structure shows against its single point, and is then listed as a doubt.", "states": "All of these are r²SCAN+rVV10's, unless a key names another method. An atom's number is its place in the cell, and a bonded neighbour is any atom within about 1.3 times the sum of the covalent radii, which at a saddle can be a mere contact. Energies count from the surface before the step, with any arriving gas far away. An imaginary wavenumber is from DFT's curvature along a direction that the optimiser's model gave, so its size is a lower limit. A slab's gap and edges are those of the whole thin slab at its k-points, surface states and underside included, so they aren't the material's own. Where a molecule has no bound empty level, its LUMO is a state of its box. The dipole is the whole cell's, and is positive where its positive end is on top. Lists of vibrations hold the other atoms still, and so can give a smaller imaginary one. Positions are those of the molecule and the atoms that hold it, with the vacuum along +z."}, "known_errors": ["This method's transition states missed our check against measurements: r²SCAN+rVV10 put 18 of 19, mostly of small molecules on silicon and metals, lower against the gas than experiments do, and was off by 0.38 eV on average (76% of their mean size, or 3.7 decades in a rate at 250 °C), and rev-vdW-DF2 by 0.30 eV (59%). A second check judged r²SCAN+rVV10's mean errors by pass marks that we fixed beforehand. Its measurements are mostly of small molecules, and its desorptions mostly of weakly bound ones, near 200 K. The 55 free-energy barriers to desorption from metals were 22% off, mostly too high, which passes, but is no better than guessing one value for all (rev-vdW-DF2 was 30% off, mostly too low, and misses). Without Au and Ag r²SCAN+rVV10's error is 32%, which would miss. The 31 on bare oxides and graphite were 18% off, which passes (rev-vdW-DF2 was 29% off, and misses). The 20 prefactors of desorption were 1.5 decades off, mostly too high, which only just passes, but is no better than guessing one value for all. The 16 free-energy barriers to a first reaction on metals were 26% off, mostly too low, which misses (rev-vdW-DF2 was 26% off, mostly too low, and misses). The 14 free-energy barriers to a layer's decomposition on metals were 51% off, mostly too high, which misses, and is no better than guessing one value for all (rev-vdW-DF2 was 50% off, and misses). The worst was four times too high, in a perfect layer that left its fragments no free site, and 3 more layers gave no value. The 10 chances that a precursor reacts at a collision were 4.2 decades off, too high in 8, which misses, and is no better than guessing one value for all (rev-vdW-DF2 was 4.0 decades off, too high in 8, and misses). About half of those references are our estimates from the dose that saturates a face, whereas the calculation is for its best site. The 12 chances that H₂ or CH₄ reacts at a collision with a metal were 1.6 decades off, too high in 12, which passes (rev-vdW-DF2 was 1.0 decades off, too high in 10, and passes). The 43 full layers' densities were 27% off, which misses. On metals the outcome was right for 42 of 43 molecules that react on heating, and 18 of 27 that leave whole, which misses. Another 5 of its slowest cases hadn't ended. No rate was checked for a precursor of Mo, Ru or Hf, on a native oxide, or for any precursor on a layer.", "In r²SCAN+rVV10, 39 bound states moved by 0.02 eV on average (1% of the binding), and by 0.2 eV at most. The tops of 34 fastest reactions moved by 0.11 eV (11% of the barrier): four were lower by 0.1 to 0.5 eV, and three were higher, the worst by 0.8 and 1.2 eV. Once a slower reaction's top fell by 0.5 eV, which made it the fastest. Both searches share their potentials and their rules for sites, so they can miss the same path.", "Outside the rates, energies are electronic ones, extrapolated to no smearing, with no zero-point, thermal or entropy terms and no spin–orbit coupling. They hold for this slab and coverage, and the slab's size wasn't varied for this case.", "The face is one ideal slab, without steps, defects or impurities other than any that its description names, and it carries one such molecule in each cell.", "These are calculated steps on ideal slabs, and no forecast of whether or where a film grows, even where the methods agree. A rule that we built on such steps called 22 of 50 published cases of selective deposition rightly (44%), where always saying “no selectivity” gets 25."], "doubts": ["This is one patch of 1.5 nm² of one glass, whose sites differ from each other and from other patches'. It has a hollow about 5 Å deep. All of its Mo is Mo(VI), where a real native oxide has lower oxides and the metal beneath it, which can take or give electrons.", "Some of these results are doubtful; see the notes after them."], "binding": {"value": {"quantity": "adsorption energy, which is negative where it binds. With its sign turned it's the barrier to desorption, if none lies in the way of adsorption", "eV": {"r²SCAN+rVV10": -0.12, "HSE06-D3(BJ)": -0.16, "optB88-vdW": -0.14, "rev-vdW-DF2": -0.12, "ωB97M-V": -0.12}, "agreement": "The slab's 5 methods with dispersion agree on the sign, and span 0.04 eV, or 33% of r²SCAN+rVV10's value."}, "relaxed_poses_above_the_lowest_in_r²SCAN+rVV10_eV": "0.00, 0.00, 0.03, 0.04, 0.05, 0.08, 0.12. These are the relaxations' own energies, before any search for a lower magnetic state.", "held_by": "no bond or hydrogen bond, going by distances", "shortest_distances_Å": {"its H to the face's H": 2.06}, "states": {"the surface alone": {"bonded_neighbours_Å": {"H101": "O100 0.96"}, "bader_charges_e": {"H101": 0.62}, "gap_eV": {"r²SCAN+rVV10": 2.29, "HSE06-D3(BJ)": 3.31}, "band_edges_from_the_vacuum_eV": {"r²SCAN+rVV10": {"highest_filled": -8.36, "lowest_empty": -6.07}, "HSE06-D3(BJ)": {"highest_filled": -9.15, "lowest_empty": -5.84}}, "dipole_e_Å": 0.27}, "the free molecule": {"bonded_neighbours_Å": {"H106": "H107 0.74", "H107": "H106 0.74"}, "bader_charges_e": {"H106": 0.0, "H107": 0.0}, "homo_lumo_gap_eV": {"r²SCAN+rVV10": 10.91, "HSE06-D3(BJ)": 11.49}}, "the bound molecule": {"bonded_neighbours_Å": {"H101": "O100 0.97", "H106": "H107 0.75", "H107": "H106 0.75"}, "bader_charges_e": {"H101": 0.62, "H106": 0.02, "H107": -0.01, "sum over the atoms from the gas": 0.01}, "gap_eV": {"r²SCAN+rVV10": 2.29, "HSE06-D3(BJ)": 3.31}, "dipole_e_Å": 0.27}}, "vibrations": {"method": "r²SCAN+rVV10, harmonic, with imaginary wavenumbers written as negative", "moving_atoms": "H2", "zero_point_energy_less_the_reactants_eV": 0.07, "wavenumbers_per_cm": [4340, 462, 291, 232, 159, 105]}, "positions_Å": "O100 2.66 20.56 17.35; H101 1.97 20.04 17.78; H106 0.26 18.86 18.14; H107 0.83 18.41 18.32"}, "notes_on_the_binding": ["HSE06-D3(BJ)'s values are less sure, since the program warned of the surface alone and the bound molecule (dispersion reference change)."], "reactions": [{"sort": "condensation of its H–H with the face's O–H group", "equation": "OH* + H₂ → H* + H₂O", "outcome": "All the structures that it had calculated, on any proposed path, were then linked to their near neighbours. The top that is given is the highest structure on the lowest such chain from the whole molecule to a product of this sort, perhaps at another site. That product is the one given on the surface. Any doubts or notes on a saddle or a path are the first search's. The by-product was then taken away and the rest relaxed by DFT, with no saddle for its leaving searched for.", "doubts": ["Its top is the highest structure on the lowest way through all that DFT's search calculated, and may be no true saddle.", "Some of these results are doubtful; see the notes after them."], "values": [{"quantity": "barrier, from the bound molecule to the approximate top", "eV": {"r²SCAN+rVV10": 1.15, "HSE06-D3(BJ)": 1.1, "optB88-vdW": 1.17, "rev-vdW-DF2": 1.14, "ωB97M-V": 1.41}, "agreement": "The slab's 5 methods with dispersion span 0.31 eV, or 27% of r²SCAN+rVV10's value."}, {"quantity": "energy of the approximate top, from the reactants apart", "eV": {"r²SCAN+rVV10": 1.03, "HSE06-D3(BJ)": 0.94, "optB88-vdW": 1.03, "rev-vdW-DF2": 1.02, "ωB97M-V": 1.29}, "agreement": "The slab's 5 methods with dispersion agree on the sign, and span 0.35 eV, or 34% of r²SCAN+rVV10's value."}, {"quantity": "reaction energy with all the products on the surface, from the reactants apart", "eV": {"r²SCAN+rVV10": 0.16, "HSE06-D3(BJ)": -0.08, "optB88-vdW": 0.25, "rev-vdW-DF2": 0.23, "ωB97M-V": 0.09}, "agreement": "The slab's 5 methods with dispersion disagree on the sign, and span 0.33 eV, or 206% of r²SCAN+rVV10's value."}, {"quantity": "reaction energy with the by-product in the gas, from the reactants apart", "eV": {"r²SCAN+rVV10": 1.98, "HSE06-D3(BJ)": 1.58, "optB88-vdW": 1.92, "rev-vdW-DF2": 1.87, "ωB97M-V": 1.69}, "agreement": "The slab's 5 methods with dispersion agree on the sign, and span 0.40 eV, or 20% of r²SCAN+rVV10's value."}, {"quantity": "desorption energy of the by-product, which includes the surface's relaxation afterwards, with no barrier searched for", "eV": {"r²SCAN+rVV10": 1.81, "HSE06-D3(BJ)": 1.67, "optB88-vdW": 1.67, "rev-vdW-DF2": 1.64, "ωB97M-V": 1.6}, "agreement": "The slab's 5 methods with dispersion agree on the sign, and span 0.21 eV, or 12% of r²SCAN+rVV10's value."}], "notes": ["HSE06-D3(BJ)'s values are less sure, since the program warned of the surface before the step, the path's start, the saddle, the path's end, the surface after the step, the approximate top, the products together on the surface and the product without its by-product (dispersion reference change)."], "states": [{"state": "the approximate top", "lengths_Å": {"H106–O56": 1.22, "Mo25–H107": 2.0, "H107–H106": 1.04, "Mo73–O56": 1.99}, "bonded_neighbours_Å": {"Mo25": "O15 1.67, O54 1.80, O12 1.88, O83 1.90, O11 2.51, H107 2.00", "O56": "H99 1.00, H106 1.22, Mo73 1.99", "Mo73": "O38 1.67, O97 1.81, O7 1.96, O56 1.99, O19 2.11, O62 2.14", "H106": "O56 1.22", "H107": "Mo25 2.00"}, "bader_charges_e": {"Mo25": 2.72, "O56": -1.15, "Mo73": 2.87, "H106": 0.47, "H107": -0.38}, "gap_eV": {"r²SCAN+rVV10": 2.25, "HSE06-D3(BJ)": 3.04}, "dipole_e_Å": 0.45}, {"state": "the products together on the surface", "bonded_neighbours_Å": {"Mo25": "O15 1.67, O54 1.84, O83 1.96, O12 1.98, O11 2.34, H107 1.70", "O56": "H106 0.99, H99 1.01, Mo73 2.09", "Mo73": "O38 1.67, O97 1.81, O7 1.89, O19 2.07, O56 2.09, O62 2.13", "H106": "O56 0.99", "H107": "Mo25 1.70"}, "bader_charges_e": {"Mo25": 2.6, "O56": -1.21, "Mo73": 2.86, "H106": 0.66, "H107": -0.24}, "gap_eV": {"r²SCAN+rVV10": 2.4, "HSE06-D3(BJ)": 3.31}, "dipole_e_Å": 0.46}, {"state": "the product without its by-product", "bonded_neighbours_Å": {"Mo25": "O15 1.67, O54 1.82, O83 1.96, O12 2.01, O11 2.34, H107 1.70", "Mo73": "O38 1.68, O97 1.82, O7 1.85, O19 1.90, O62 2.10", "H107": "Mo25 1.70"}, "bader_charges_e": {"Mo25": 2.59, "Mo73": 2.81, "H107": -0.23}, "gap_eV": {"r²SCAN+rVV10": 2.28, "HSE06-D3(BJ)": 3.2}, "dipole_e_Å": 0.64}], "vibrations_at_its_top": {"method": "r²SCAN+rVV10, harmonic, with imaginary wavenumbers written as negative", "moving_atoms": "H3O3", "zero_point_energy_less_the_reactants_eV": 0.1, "wavenumbers_per_cm": [3084, 1555, 1490, 1209, 1143, 950, 926, 923, 692, 658, 587, 289, 260, 246, 234, 229, 175, -1060]}, "positions_Å": {"the approximate top": "O7 13.26 -0.57 16.66; O11 6.03 2.46 12.06; O12 6.44 2.83 14.75; O15 6.48 -0.05 15.35; O19 11.97 -1.92 14.68; Mo25 6.44 1.06 14.10; O38 11.03 -2.02 17.20; O54 7.37 0.34 12.74; O56 9.62 -0.50 15.28; O62 11.99 0.80 14.86; Mo73 11.34 -0.68 16.26; O83 4.60 0.87 13.71; O97 10.83 0.67 17.34; H98 10.62 1.64 17.08; H99 9.25 -1.34 14.88; H106 8.94 0.46 14.97; H107 8.34 1.26 14.70", "the product without its by-product": "O7 13.43 -0.40 16.93; O11 6.00 2.46 12.07; O12 5.85 2.96 14.83; O15 6.80 0.43 15.43; O19 11.99 -1.88 14.70; Mo25 6.42 1.22 14.01; O38 11.46 -2.18 17.31; O54 7.43 0.36 12.77; O62 12.05 0.73 14.98; Mo73 11.75 -0.88 16.30; O83 4.52 0.85 13.68; O97 10.32 0.12 16.83; H98 10.18 1.06 16.50; H107 7.76 2.26 13.96"}, "notes_on_the_results": {"doubts": ["The path's start lies 0.43 eV above the reactants apart. No path up to it was converged, so a higher saddle may lie there.", "By the surface after the step, O103–H104 parted too."]}}, {"sort": "scission of its H–H bond", "equation": "H₂ → H* + H*", "reacting_bonds": {"where_the_path's_search_began": "with the molecule's H brought to an O atom bonded to two Mo, and its H to a Mo atom bonded to five O, across the bond between those", "bonds_to_form": ["H106–O35", "H107–Mo13"], "bonds_to_break": ["H107–H106"], "bonds_free_to_break_or_stay": ["O35–Mo13"]}, "outcome": "One saddle was found on the path. The product has a lower form, which a learned potential found and DFT relaxed, and the way to it wasn't calculated. The reaction energy is that form's.", "values": [{"quantity": "barrier, from the bound molecule to the highest saddle", "eV": {"r²SCAN+rVV10": 1.64, "HSE06-D3(BJ)": 1.62, "optB88-vdW": 1.67, "rev-vdW-DF2": 1.6, "ωB97M-V": 1.72}, "agreement": "The slab's 5 methods with dispersion span 0.12 eV, or 7% of r²SCAN+rVV10's value."}, {"quantity": "energy of the highest saddle, from the reactants apart", "eV": {"r²SCAN+rVV10": 1.52, "HSE06-D3(BJ)": 1.46, "optB88-vdW": 1.53, "rev-vdW-DF2": 1.48, "ωB97M-V": 1.6}, "agreement": "The slab's 5 methods with dispersion agree on the sign, and span 0.14 eV, or 9% of r²SCAN+rVV10's value."}, {"quantity": "reaction energy with all the products on the surface, from the reactants apart", "eV": {"r²SCAN+rVV10": 1.02, "HSE06-D3(BJ)": 0.84, "optB88-vdW": 1.01, "rev-vdW-DF2": 0.99, "ωB97M-V": 0.88}, "agreement": "The slab's 5 methods with dispersion agree on the sign, and span 0.18 eV, or 18% of r²SCAN+rVV10's value."}], "notes": ["HSE06-D3(BJ)'s values are less sure, since the program warned of the surface before the step, the path's start, the saddle, the path's end and the settled product (dispersion reference change)."], "states": [{"state": "the saddle", "is": "a saddle", "energy_eV": 1.52, "lengths_Å": {"H106–O35": 1.2, "H107–Mo13": 1.9, "H107–H106": 1.0, "O35–Mo13": 2.65}, "angles_deg": {"H107–H106–O35": 162, "Mo13–O35–H106": 53, "H106–H107–Mo13": 91, "O35–Mo13–H107": 54}, "imaginary_wavenumber_per_cm": 727, "bonded_neighbours_Å": {"Mo13": "O3 1.67, O23 1.70, O8 1.87, O103 2.27, H107 1.90, H106 2.15", "O35": "H106 1.20, Mo45 1.81", "H106": "H107 1.00, O35 1.20, Mo13 2.15", "H107": "H106 1.00, Mo13 1.90"}, "bader_charges_e": {"Mo13": 2.62, "O35": -1.01, "H106": 0.44, "H107": -0.34, "sum over the atoms from the gas": 0.1}, "gap_eV": {"r²SCAN+rVV10": 2.44, "HSE06-D3(BJ)": 3.48}, "dipole_e_Å": 0.43}, {"state": "the settled product", "bonded_neighbours_Å": {"Mo13": "O3 1.67, O23 1.74, O8 1.84, H107 1.70", "O35": "H106 0.99, Mo45 1.83", "H106": "O35 0.99", "H107": "Mo13 1.70"}, "bader_charges_e": {"Mo13": 2.52, "O35": -1.05, "H106": 0.67, "H107": -0.3}, "gap_eV": {"r²SCAN+rVV10": 2.35, "HSE06-D3(BJ)": 3.39}, "dipole_e_Å": 0.36}]}], "rates": {"about": "Rates are by transition-state theory, from each named method's energies on r²SCAN+rVV10's structures, with a value for each temperature. The spread is the range of the methods' logarithms. rev-vdW-DF2 and optB88-vdW are close kin, so their agreement shows little. Gases are ideal, with their translation, rigid rotation, symmetry number and spin. Calculated vibrations are r²SCAN+rVV10's harmonic ones, of the whole molecule and of the surface's light atoms that it engages. A small imaginary one counts as real, and any under 50 cm⁻¹ is raised to that. Estimated vibrations come from a rule of ours, which turns a gas's rigid motions into soft vibrations and is fitted to calculated ones, so their prefactors are only typical ones. On 919 calculated states, most of them outside that fit, it misses the free energy's thermal part by 12% on average (about 13-fold in a rate at 280 °C), and by far more with bulky ligands, so it's shifted to match a like calculated state where there is one. Every site is taken to cover 0.2 nm², to match the calculated one, to ignore its neighbours and to trap each molecule that strikes it while it's empty. Desorption follows from that by detailed balance. “At once” marks a constant over kT/h, about 10¹³ s⁻¹, where this theory fails and no spread is given. A reaction's rate is how fast an unreacted site is converted for good, if that were its only reaction. A product can fall back until its by-product leaves, or until a further step uses it up, which is assumed to take a second. Only the time that a site spends unreacted is counted, so a rate can exceed that step's. The rate includes the wait for a molecule, so it can't exceed the collisions, and methods that all reach that limit may still differ on the barrier. Tunnelling, other conformers and a weakly bound molecule's free gliding are left out, so the spread isn't the whole error. These are single steps on an ideal face, and not rates of growth.", "celsius": [150, 250, 350, 450], "gas_pressure_Pa": 10, "log10_collisions_with_a_site_per_second": [5.3, 5.2, 5.2, 5.1], "the_whole_molecule": {"vibrations": "calculated", "entropy_of_adsorption_J_per_mol_K_at_250_C_and_1_bar": -83, "desorption": {"log10_rate_constant_per_second": {"r²SCAN+rVV10": ["at once", "at once", "at once", 13.1], "rev-vdW-DF2": ["at once", "at once", "at once", 13.2], "optB88-vdW": [12.8, 12.9, 13.0, 13.0], "HSE06-D3(BJ)": [12.6, 12.7, 12.8, 12.9], "ωB97M-V": ["at once", "at once", 13.1, 13.1], "spread": [null, null, null, 0.3]}}, "log10_share_of_sites_taken_if_it_did_not_react": {"r²SCAN+rVV10": [-7.8, -7.9, -8.0, -8.0], "rev-vdW-DF2": [-7.8, -7.9, -8.0, -8.0], "optB88-vdW": [-7.5, -7.7, -7.8, -7.9], "HSE06-D3(BJ)": [-7.3, -7.5, -7.6, -7.7], "ωB97M-V": [-7.7, -7.9, -7.9, -8.0], "spread": [0.5, 0.4, 0.4, 0.3]}}, "reactions": [{"equation": "OH* + H₂ → H* + H₂O", "note": "An approximate top stands in for its transition state, so its rate is rough. By r²SCAN+rVV10 at 150 °C its product mostly falls back, so its rate rests on the assumed further step, and would be higher if that is quicker.", "vibrations": "calculated", "over_its_transition_state_from_the_bound_molecule": {"log10_prefactor_per_second_at_250_C": 10.7, "arrhenius_activation_energy_eV_at_250_C": {"r²SCAN+rVV10": 1.1, "rev-vdW-DF2": 1.09, "optB88-vdW": 1.12, "HSE06-D3(BJ)": 1.05, "ωB97M-V": 1.36}, "log10_rate_constant_per_second": {"r²SCAN+rVV10": [-2.4, 0.1, 1.8, 3.0], "rev-vdW-DF2": [-2.3, 0.2, 1.9, 3.1], "optB88-vdW": [-2.7, -0.1, 1.6, 2.8], "HSE06-D3(BJ)": [-1.9, 0.5, 2.2, 3.3], "ωB97M-V": [-5.6, -2.4, -0.3, 1.2], "spread": [3.7, 2.9, 2.5, 2.1]}}, "log10_reverse_rate_constant_per_second": {"r²SCAN+rVV10": [4.8, 6.4, 7.6, 8.4], "rev-vdW-DF2": [5.7, 7.1, 8.1, 8.9], "optB88-vdW": [5.8, 7.3, 9.0], "HSE06-D3(BJ)": [2.9, 4.9, 6.3, 7.3], "ωB97M-V": [0.8, 3.2, 4.8, 6.0]}, "desorption_of_its_by_product": {"log10_prefactor_per_second_at_250_C": 17.3, "arrhenius_activation_energy_eV_at_250_C": {"r²SCAN+rVV10": 1.74, "rev-vdW-DF2": 1.56, "optB88-vdW": 1.6, "HSE06-D3(BJ)": 1.59, "ωB97M-V": 1.53}, "log10_rate_constant_per_second": {"r²SCAN+rVV10": [-3.3, 0.6, 3.3, 5.2], "rev-vdW-DF2": [-1.3, 2.3, 4.7, 6.4], "optB88-vdW": [-1.7, 2.0, 4.4, 6.2], "HSE06-D3(BJ)": [-1.6, 2.0, 4.5, 6.2], "ωB97M-V": [-0.8, 2.6, 5.0, 6.7], "spread": [2.5, 2.0, 1.7, 1.5]}}, "log10_rate_of_first_reaching_its_product_per_site_per_second": {"r²SCAN+rVV10": [-10.2, -7.8, -6.2, -5.0], "rev-vdW-DF2": [-10.1, -7.7, -6.1, -4.9], "optB88-vdW": [-10.2, -7.8, -6.2, -5.0], "HSE06-D3(BJ)": [-9.2, -7.0, -5.5, -4.4], "ωB97M-V": [-13.3, -10.3, -8.3, -6.8], "spread": [4.1, 3.3, 2.8, 2.4]}, "log10_rate_per_site_per_second_if_it_were_the_only_reaction": {"rev-vdW-DF2": [-15.7, -12.6, -9.6, -7.4], "optB88-vdW": [-16.0, -13.1, -10.0, -7.8], "HSE06-D3(BJ)": [-12.1, -9.8, -7.3, -5.5], "ωB97M-V": [-14.1, -11.0, -8.5, -6.9]}}, {"equation": "H₂ → H* + H*", "note": "By r²SCAN+rVV10 at 150 °C its product mostly falls back, so its rate rests on the assumed further step, and would be higher if that is quicker.", "vibrations": "calculated and estimated", "over_its_transition_state_from_the_bound_molecule": {"log10_prefactor_per_second_at_250_C": 11.0, "log10_rate_constant_per_second": {"r²SCAN+rVV10": [-8.6, -4.8, -2.3, -0.4], "rev-vdW-DF2": [-8.0, -4.3, -1.9, -0.1], "optB88-vdW": [-8.9, -5.1, -2.5, -0.6], "HSE06-D3(BJ)": [-8.3, -4.6, -2.1, -0.3], "ωB97M-V": [-9.5, -5.6, -2.9, -1.0], "spread": [1.5, 1.3, 1.0, 0.9]}}, "log10_rate_per_site_per_second_if_it_were_the_only_reaction": {"r²SCAN+rVV10": [-24.9, -22.3, -20.6, -19.4], "rev-vdW-DF2": [-24.6, -22.1, -20.4, -19.2], "optB88-vdW": [-24.8, -22.2, -20.5, -19.3], "HSE06-D3(BJ)": [-22.8, -20.6, -19.1, -18.1], "ωB97M-V": [-23.3, -21.0, -19.5, -18.4], "spread": [2.1, 1.7, 1.5, 1.3]}}]}, "notes_on_the_results": {"doubts": ["D3's coefficients for Mo switch near these structures, by a step of about 0.18 eV for each such atom, so HSE06-D3(BJ)'s values are less sure."]}, "run_times": ["placing of the adsorbate's starts, by geometry alone: 3 s on 4 vCPUs (AMD EPYC).", "relaxations with a learned potential, and not DFT, 2 runs (107 atoms): 3 to 18 s each on one shared H100.", "anneals by molecular dynamics, and relaxations with a learned potential, and not DFT, 3 runs (104 to 107 atoms): 37 to 66 s each on one shared H100.", "search for poses with the learned potential PET-MAD-S 1.6.0 and D3 (107 atoms): 802 s on 16 vCPUs (AMD EPYC).", "r²SCAN+rVV10 relaxation, with the learned potential PET-MAD choosing the steps, 15 runs (104 to 107 atoms): 61 to 466 s each on 16 vCPUs (AMD EPYC).", "r²SCAN+rVV10 single point, with a search for lower electronic states, 14 runs (104 to 107 atoms): 133 to 180 s each on 16 vCPUs (AMD EPYC).", "r²SCAN+rVV10 relaxation of a molecule in the DFT code, with the learned potential PET-MAD choosing the steps, 2 runs (2 to 3 atoms): 13 to 20 s each on 8 vCPUs (AMD EPYC).", "r²SCAN+rVV10 single point of a molecule in the DFT code, with a search for lower electronic states, 2 runs (2 to 3 atoms): 18 to 19 s each on 8 vCPUs (AMD EPYC).", "search for the step's paths with the learned potential PET-MAD and D3(BJ), 2 runs (107 atoms): 2,280 to 4,690 s each on 16 vCPUs (AMD EPYC, Intel Xeon).", "first guesses at the step's saddles with the learned potential PET-MAD and D3(BJ), 2 runs (107 atoms): 250 to 471 s each on 16 vCPUs (AMD EPYC, Intel Xeon).", "searches for saddles and their ends with a learned potential, and not DFT, 6 runs (107 atoms): 23 to 171 s each on one shared H100.", "turning groups about their bonds, with no energies, 2 runs: 2 s each on 4 vCPUs (Intel Xeon).", "checks of the proposed structures with the learned potential PET-MAD and D3(BJ), 2 runs (107 atoms): 227 to 454 s each on 8 vCPUs (AMD EPYC).", "r²SCAN+rVV10 search for saddles and their ends in the DFT code, with the learned potential PET-MAD choosing the steps, 2 runs (107 atoms): 1,373 to 3,756 s each on 16 vCPUs (AMD EPYC).", "rev-vdW-DF2 single point of a molecule in the DFT code, with a search for lower electronic states, 2 runs (2 to 3 atoms): 10 to 13 s each on 8 vCPUs (AMD EPYC).", "optB88-vdW single point of a molecule in the DFT code, with a search for lower electronic states, 2 runs (2 to 3 atoms): 10 to 13 s each on 8 vCPUs (AMD EPYC).", "HSE06-D3(BJ) single point of a molecule in the DFT code, with a search for lower electronic states, 2 runs (2 to 3 atoms): 9 to 13 s each on 8 vCPUs (AMD EPYC).", "ωB97M-V single point of a molecule in the DFT code, with a search for lower electronic states, 2 runs (2 to 3 atoms): 25 to 42 s each on 8 vCPUs (AMD EPYC).", "rev-vdW-DF2 single point, with a search for lower electronic states, 3 runs (105 to 107 atoms): 39 to 49 s each on 16 vCPUs (AMD EPYC).", "optB88-vdW single point, with a search for lower electronic states, 3 runs (105 to 107 atoms): 39 to 49 s each on 16 vCPUs (AMD EPYC).", "HSE06-D3(BJ) single point, with a search for lower electronic states, 3 runs (105 to 107 atoms): 22 to 23 s each on one H200.", "ωB97M-V single point, with a search for lower electronic states, 3 runs (105 to 107 atoms): 48 to 55 s each on one H200.", "rev-vdW-DF2 single points on 4 structures in the DFT code, with a search for lower electronic states (107 atoms): 403 s on 16 vCPUs (Intel Xeon).", "optB88-vdW single points on 4 structures in the DFT code, with a search for lower electronic states (107 atoms): 181 s on 16 vCPUs (AMD EPYC).", "HSE06-D3(BJ) single points on 4 structures in the DFT code, with a search for lower electronic states (107 atoms): 82 s on one H200.", "ωB97M-V single points on 4 structures in the DFT code, with a search for lower electronic states (107 atoms): 190 s on one H200.", "rev-vdW-DF2 single points on 3 structures in the DFT code, with a search for lower electronic states (107 atoms): 179 s on 16 vCPUs (Intel Xeon).", "optB88-vdW single points on 3 structures in the DFT code, with a search for lower electronic states (107 atoms): 115 s on 16 vCPUs (AMD EPYC).", "HSE06-D3(BJ) single points on 3 structures in the DFT code, with a search for lower electronic states (107 atoms): 54 s on one H200.", "ωB97M-V single points on 3 structures in the DFT code, with a search for lower electronic states (107 atoms): 151 s on one H200.", "r²SCAN+rVV10 force constants by finite differences in the DFT code, 7 runs (104 to 107 atoms): 120 to 388 s each on 16 vCPUs (AMD EPYC).", "r²SCAN+rVV10 force constants by finite differences in the DFT code, 2 runs (2 to 3 atoms): 25 to 60 s each on 8 vCPUs (AMD EPYC).", "r²SCAN+rVV10 single point, with a search for lower electronic states, 4 runs (104 to 107 atoms): 147 to 332 s each on 32 vCPUs (AMD EPYC, Intel Xeon).", "r²SCAN+rVV10 relaxation, with the learned potential PET-MAD choosing the steps, 3 runs (104 to 107 atoms): 48 to 99 s each on 32 vCPUs (AMD EPYC, Intel Xeon).", "r²SCAN+rVV10 force constants by finite differences in the DFT code, 6 runs (104 to 107 atoms): 37 to 849 s each on 32 vCPUs (AMD EPYC, Intel Xeon).", "rev-vdW-DF2 single point, with a search for lower electronic states, 3 runs (104 to 107 atoms): 28 to 154 s each on 32 vCPUs (AMD EPYC, Intel Xeon).", "optB88-vdW single point, with a search for lower electronic states, 3 runs (104 to 107 atoms): 24 to 28 s each on 32 vCPUs (AMD EPYC).", "HSE06-D3(BJ) single point, with a search for lower electronic states, 3 runs (104 to 107 atoms): 23 to 25 s each on one H100.", "ωB97M-V single point, with a search for lower electronic states, 3 runs (104 to 107 atoms): 52 to 57 s each on one H100."]}